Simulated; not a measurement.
{"formula": "Ca3Y5S8", "space_group": "R-3m", "property": "plasma frequency and Fermi velocity", "method": {"name": "r²SCAN", "program": "The DFT code and BoltzTraP2 26.3.1", "known_error": "In our tests on 28 metals, its plasma frequencies missed the measured ones by 13% in the median and were mostly too high, most of all in the magnets Fe and FeSn, at 1.7 and 2.6 times the measured."}, "notes": ["The sums over the Fermi surface are at 300 K, without spin–orbit coupling. The plasma frequency is Drude's, unscreened. All electrons are taken to have one mean free path λ, which isn't calculated. Correlations that make electrons heavier are left out."], "caution": "Some of these results are doubtful; see the notes after them.", "values": {"plasma_frequency_eV": 4.38, "rms_fermi_velocity_1e5_m_per_s": 6.76, "resistivity_times_mean_free_path_1e-16_ohm_m2": 18.5, "lowest_plasma_frequency_eV": 4.05, "highest_plasma_frequency_eV": 4.53, "resistivity_times_mean_free_path_along_best_axis_1e-16_ohm_m2": 17.3, "resistivity_times_mean_free_path_along_worst_axis_1e-16_ohm_m2": 21.2}, "structure": {"cell": {"a": 7.866, "c": 19.38}, "sites": [["Ca", "9d", 0.5, 0, 0.5], ["Y", "3a", 0, 0, 0], ["Y", "3b", 0, 0, 0.5], ["Y", "9e", 0.5, 0, 0], ["S", "6c", 0, 0, 0.2515], ["S", "18h", 0.1661, 0.8339, 0.584]], "relaxed_in": "r²SCAN", "starting_structure": "a calculated one from the Alexandria database"}, "ground_state": {"method": "r²SCAN", "program": "dft", "energy_above_hull_meV_per_atom": 17, "magnetic_order": "none"}, "notes_on_the_results": {"notes": ["The plasma frequency is 4.53 eV in the ab plane and 4.05 along c, with a root mean square of 4.38. On their own k-mesh, these sums have 0.35 states per eV and atom at the Fermi level.", "The resistivity times λ is 17.3 × 10⁻¹⁶ Ω m² in the ab plane and 21.2 along c, with a harmonic mean of 18.5.", "A check of the slopes at some points suggests that the interpolation makes the plasma frequency about 4% too low."]}, "run_times": {"this_property": ["r²SCAN single point with band energies, 19 runs (16 atoms, 5×5×5 k-mesh): from 8 s (bands at 32 k-points) to 75 s (bands at 1,537 k-points) on 16 vCPUs (AMD EPYC), summing to 13 min.", "BoltzTraP2, band interpolation and Boltzmann transport, 5 runs (16 atoms, 6 bands): from 4 s (32 irreducible k-points) to 13 s (1,156 irreducible k-points) on 4 vCPUs (AMD EPYC), summing to 37 s.", "BoltzTraP2, band interpolation and Boltzmann transport, 2 runs (16 atoms, 6 bands): 38 s (3,281 irreducible k-points) and 7.9 min (9,224 irreducible k-points) on 32 vCPUs (AMD EPYC).", "Together these used 7.9 vCPU-hours."]}}